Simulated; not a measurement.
{"reaction": "InI → In + I", "what": "Loss of I from indium monoiodide as a radical, in the gas", "about": "Each species is calculated as one uncharged molecule in vacuum, in its lowest form found, whatever its form in a real solid, liquid or vapour. Molecules are chosen to fill series, and some have never been made.", "series": ["Loss of I from MI as a radical, in the gas", "Loss of X from InX as a radical, in the gas", "Loss of I from InIₙ as a radical, in the gas"], "method": {"program": "The DFT code, in Gaussian basis sets, with all electrons and scalar relativity (X2C).", "structures": "Shapes, conformers and spins were searched with the learned potential OrbMol-v2. The lowest few of each spin were then relaxed in PBE0-D3(BJ), which also gave the harmonic vibrations. That used x2c-TZVPPall on C and H, and the energies' basis on other atoms.", "energies": "Single points on those structures, each with a search for lower electronic states, in x2c-TZVPPall (quadruple zeta from K on) with added diffuse functions, and with no counterpoise correction. Open shells are unrestricted, and so is a singlet where that lowers it. Each species has the spin that is lowest in ωB97M-V, which is the main method. ωB97M(2) is a double hybrid.", "CCSD(T)": "On restricted Hartree–Fock orbitals, in x2c-TZVPPall, plus MP2's change on going to x2c-QZVPPall with added diffuse functions. Hf to Hg instead have cc-pwCVTZ-PP and cc-pwCVQZ-PP, with core potentials. The valence is correlated, with any shells just under it, and the rest is frozen. It isn't extrapolated to a complete basis.", "thermal_terms": "An ideal gas at 1 bar, of rigid rotors with PBE0-D3(BJ)'s unscaled harmonic vibrations. The entropy of modes under about 100 cm⁻¹ is damped by Grimme's formula. Only one conformer counts, so entropies and free energies of floppy molecules are rough. All the methods share these terms, and the spin–orbit shift.", "charges_and_bond_orders": "Intrinsic charges and spin populations come from the DFT code's own form of intrinsic atomic orbitals, and bond orders are Wiberg–Mayer indices in similar orbitals.", "spin_orbit_coupling": "Only degenerate radicals' first-order lowering is counted, from their PBE0 orbitals, or for a free atom from the DFT code's built-in PBE atom."}, "check_against_measurements": "This reaction counts as unchecked, as the check had too few cases like it. On 36 measured main-group bond enthalpies (nearly all to H, halogens or alkyls, and none of them to Ga or In), ωB97M-V is off by a mean of 10 kJ/mol (3.1%), and passes the marks that were set beforehand.", "check_of_the_search": "Of 139 random reactions that were searched again, with 2.5 times the effort and other random starts, 0 of 263 species and 2 of 32 saddles came out over 4 kJ/mol lower. The largest fall in a barrier was 41 kJ/mol (13%). The reaction enthalpies moved by a mean of 0.1 kJ/mol (0.04%). That leaves out 1 whose repeat hadn't ended.", "doubts": ["In has a degenerate ground state, whose spin–orbit lowering (about 19 kJ/mol to first order) is treated only roughly, and may be missed in part or wholly. Every method shares that error."], "products_less_reactants": {"enthalpy_at_298_K_kJ_per_mol": {"ωB97M-V": 295.6, "PBE0-D3(BJ)": 309.9, "r²SCAN-D4": 311.1, "ωB97M(2)": 309.2, "CCSD(T)": 306.3}, "agreement": "The 5 values agree on its sign. They span 16 kJ/mol, or 5% of ωB97M-V's.", "its_parts_kJ_per_mol": {"ωB97M-V electronic energy": 345.0, "spin–orbit shift": -50.5, "PBE0-D3(BJ) zero-point energy": -1.0, "heating to 298 K": 2.1}, "PBE0-D3(BJ)_entropy_at_298_K_J_per_mol_K": 87, "ωB97M-V_Gibbs_energy_at_1_bar_kJ_per_mol": {"298 K": 270, "500 K": 252, "700 K": 233}, "D3(BJ)_dispersion's_part_of_PBE0's_value_kJ_per_mol": 4.8}, "the_broken_bond_in_PBE0-D3(BJ)": {"ligand": "I", "distances_Å": {"In–I": 2.774}, "bond_order": 1.13, "relaxed_force_constant_N_per_m": 106, "ligand's_intrinsic_charge_e": -0.31, "ligand's_Bader_charge_e": -0.58, "electronic_energy_to_part_the_unrelaxed_fragments_kJ_per_mol": 358, "their_relaxation_afterwards_kJ_per_mol": {"the rest": 0, "the ligand": 0}}, "ceilings_on_the_rate": {"method": "A rough ceiling, as no path was searched: the equilibrium constant, times the rate at which the two products would rejoin if every collision of hard spheres 5 Å across did so, and at most kT/h. A barrier to rejoining, a change of spin or the need to line up makes the real rate lower, perhaps by powers of ten. It's the forward rate alone, in the high-pressure limit, so a small molecule at a reactor's pressure can be far slower, and a surface far faster. The rates aren't checked against measurements, and an error of 10 kJ/mol changes one 8-fold at 300 °C. The methods share their entropies, whose error can be tenfold too, and isn't in the spread.", "200 °C": {"log10_of_the_rate_per_s": {"ωB97M-V": -18.4, "PBE0-D3(BJ)": -19.9, "r²SCAN-D4": -20.1, "ωB97M(2)": -19.9, "CCSD(T)": -19.5}, "spread_across_methods_in_powers_of_ten": 1.7, "in_ωB97M-V": {"set_by": "the products' parting", "ΔH_kJ_per_mol": 296, "log10_of_the_prefactor_of_exp(−ΔH/RT)_per_s": 14.4}}, "300 °C": {"log10_of_the_rate_per_s": {"ωB97M-V": -12.7, "PBE0-D3(BJ)": -14.0, "r²SCAN-D4": -14.1, "ωB97M(2)": -13.9, "CCSD(T)": -13.7}, "spread_across_methods_in_powers_of_ten": 1.4, "in_ωB97M-V": {"set_by": "the products' parting", "ΔH_kJ_per_mol": 297, "log10_of_the_prefactor_of_exp(−ΔH/RT)_per_s": 14.4}}, "400 °C": {"log10_of_the_rate_per_s": {"ωB97M-V": -8.7, "PBE0-D3(BJ)": -9.8, "r²SCAN-D4": -9.9, "ωB97M(2)": -9.8, "CCSD(T)": -9.5}, "spread_across_methods_in_powers_of_ten": 1.2, "in_ωB97M-V": {"set_by": "the products' parting", "ΔH_kJ_per_mol": 298, "log10_of_the_prefactor_of_exp(−ΔH/RT)_per_s": 14.4}}}, "species": [{"species": "InI", "name": "indium monoiodide", "formula": "IIn", "spin": "singlet", "spins_tried": ["singlet", "triplet"], "starts_relaxed": {"by the learned potential": 14, "by DFT, until clearly higher": 2}, "in_PBE0-D3(BJ)": {"bonds_to_the_centre": [{"ligand": "I", "count": 1, "distances_Å": {"In–I": 2.774}, "bond_order": 1.13, "relaxed_force_constant_N_per_m": 106, "ligand's_intrinsic_charge_e": -0.31}], "centre's_charge_e": {"intrinsic": 0.31, "Bader": 0.58}, "dipole_moment_D": 3.52, "highest_filled_level_eV": -6.82, "orbital_gap_eV": 4.83, "zero_point_energy_kJ_per_mol": 1.0, "entropy_at_298_K_J_per_mol_K": 268, "strongest_harmonic_infrared_bands_[cm⁻¹,km/mol]": [[173, 33]], "atoms_Å": "In 0.000 0.000 0.000; I -1.720 -2.148 -0.343"}}, {"species": "In", "name": "indium atom", "formula": "In", "spin": "doublet", "⟨S²⟩_in_ωB97M-V": 0.753, "spins_tried": ["doublet", "quartet"], "in_PBE0-D3(BJ)": {"centre's_intrinsic_spin_population": 1.0, "dipole_moment_D": 0.0, "highest_filled_level_eV": -3.6, "orbital_gap_eV": 1.68, "zero_point_energy_kJ_per_mol": 0.0, "entropy_at_298_K_J_per_mol_K": 174, "atoms_Å": "In 0.000 0.000 0.000"}}, {"species": "I", "name": "iodine atom", "formula": "I", "smiles": "[I]", "spin": "doublet", "⟨S²⟩_in_ωB97M-V": 0.753}], "run_times": ["search over shapes, conformers and spins, with the learned potential OrbMol-v2 (2 atoms): 19 s on 4 vCPUs (AMD EPYC).", "PBE0-D3(BJ) relaxations and vibrations, in the DFT code, 3 runs (1 to 2 atoms): 6 to 97 s each on 4 vCPUs (AMD EPYC).", "single points in four functionals, with PBE0's charges and bond orders, in the DFT code, 3 runs (1 to 2 atoms): 7 to 69 s each on 4 vCPUs (AMD EPYC).", "PBE0 single points without and with spin–orbit coupling, in the DFT code, 3 runs (1 to 2 atoms): 4 to 10 s each on 4 vCPUs (AMD EPYC).", "CCSD(T) in a triple-zeta basis, and MP2 in a quadruple-zeta one, in the DFT code (2 atoms): 6 s on 8 vCPUs (AMD EPYC).", "CCSD(T) in a triple-zeta basis, and MP2 in a quadruple-zeta one, in the DFT code, 2 runs (1 atoms): 5 to 14 s each on 4 vCPUs (AMD EPYC).", "PBE0-D3(BJ) single points of the two unrelaxed fragments, in the DFT code (1 atoms): 8 s on 4 vCPUs (AMD EPYC)."]}